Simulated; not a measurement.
{"formula": "Mg3Au2Zn2P4", "space_group": "P-3m1", "property": "orbital make-up of the electronic states", "method": {"name": "r²SCAN, with Löwdin's projections of the states", "program": "our DFT code", "known_error": "In our tests on 61 crystals, our DFT code and VASP agreed within 0.05 eV on a centre and 1 point on a share nine times in ten, but another choice of orbitals often changes a share by 10 to 60% of itself, and typically moves a centre by 0.1 eV, or by 0.3 for an early metal's d and 0.7 for a metal's p."}, "notes": ["Our DFT code projects the states on free atoms' orbitals, made orthogonal by Löwdin's method, and our own script averages over energy, so counts and shares are approximate.", "A shell's centre is the mean energy of the middle 80% of its filled states, over all its element's atoms, and its marks are the means around their 10% and 90% points. Its count includes its share of the bonds, so a formally empty shell has one too.", "In our tests against measurement (in arXiv:1505.05245 and arXiv:2007.11150), r²SCAN put the d states of Zn and Cd 1.6 to 3.2 eV too high.", "Energies are from the Fermi level, and states are counted down to −12 eV, or −17 for Zn 3d and P 3p. A shell may have gaps between its marks, so its centre is a mean and needn't be a level. Weight in a distant band can pull a mark far out, and the centre too.", "Densities of states are of both spins, and are converged to about 5%, except beside narrow peaks and in dips. Those at the Fermi level are averaged over about 0.1 eV, so beside a steep edge they take in its tail.", "These states are calculated without spin–orbit coupling, which would split Au 5d."], "caution": "Some of these results are doubtful; see the notes after them.", "values": {"filled_shells": {"Au 5d": {"electrons_per_atom": 9.4, "centre_eV": -6.37, "lower_mark_eV": -7.9, "upper_mark_eV": -4.0}, "Zn 3d": {"electrons_per_atom": 10.0, "centre_eV": -8.44, "lower_mark_eV": -8.7, "upper_mark_eV": -8.0}, "P 3p": {"electrons_per_atom": 4.6, "centre_eV": -4.3, "lower_mark_eV": -8.0, "upper_mark_eV": -1.7}}, "states_at_the_fermi_level_per_eV_per_atom": 0.11, "mean_states_per_eV_per_atom_in_ranges_from_the_fermi_level": {"−1.5 to 0 eV": 0.085, "−0.3 to 0 eV": 0.06, "0 to 0.3 eV": 0.15, "0 to 1.5 eV": 0.36}, "shares_at_the_fermi_level_percent": {"P 3p": 23, "Au 5d": 8, "the rest": 69}, "states_at_the_fermi_level_per_eV_per_atom_of_its_element": {"Au 5d": 0.048, "Zn 3d": 0.001, "P 3p": 0.067}}, "structure": {"cell": {"a": 4.095, "c": 13.714}, "sites": [["Mg", "1a", 0, 0, 0], ["Mg", "2c", 0, 0, 0.2689], ["Au", "2d", "1/3", "2/3", 0.1274], ["Zn", "2d", "1/3", "2/3", 0.564], ["P", "2d", "1/3", "2/3", 0.3828], ["P", "2d", "1/3", "2/3", 0.8587]], "relaxed_in": "r²SCAN", "starting_structure": "a guess, made by putting other elements into a structure that a learned potential had relaxed, and scaling its cell"}, "ground_state": {"method": "r²SCAN", "program": "our DFT code", "energy_above_hull_meV_per_atom": 151, "magnetic_order": "none"}, "notes_on_the_results": {"notes": ["Within 1.5 eV of the Fermi level the density of states, per eV and atom and averaged over about 0.1 eV, is highest (0.55) at +1.15 eV. Within 1.5 eV of the Fermi level it is lowest (0.045) at −0.30 eV.", "The rest of the states lies in shells that aren't named, such as most elements' outer s, or in no orbital, as between the atoms. At the Fermi level it is so large that the named shells are a poor description. Most metals' empty p shells aren't projected on, so their neighbours' counts and shares take in part of that weight."]}, "run_times": {"this_property": ["Our DFT code, r²SCAN single point with density of states (11 atoms, 300 k-points, 1,805-point k-mesh for the density of states): 18 s on 16 vCPUs (AMD EPYC)."]}}